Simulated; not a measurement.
{"formula": "Zn2VN3", "space_group": "Cmc2_1", "property": "Bader charges", "method": {"name": "r²SCAN, with Bader's analysis of the density", "program": "our DFT code", "known_error": "In our tests on over 100 crystals, our DFT code's and VASP's mean charges of an element differed by 0.01 e in the median, and by about 0.3 e at most, in perchlorates, where our DFT code's match a calculation with all the electrons."}, "notes": ["Sites are numbered by element in the order of the structure's list, and are given only where an element's atoms differ by 0.05 e or more.", "A Bader charge is not an oxidation state: in a salt it's usually smaller, and in an alloy it also counts how the atoms share the space.", "Our own script averages the atoms' charges, and gives any maximum of the density on a bond between two like atoms of a non-metal or metalloid to those atoms.", "The remaining notes are on the crystal's structure and ground state.", "The gap in r²SCAN is typically 20 to 30% too narrow, by our tests."], "structure": {"cell": {"a": 9.475, "b": 5.555, "c": 5.225}, "sites": [["Zn", "8b", 0.1665, 0.1642, 0], ["V", "4a", 0, 0.337, 0.4885], ["N", "4a", 0, 0.3548, 0.8453], ["N", "8b", 0.1524, 0.1803, 0.3869]], "relaxed_in": "r²SCAN", "starting_structure": "a calculated one from the Materials Project"}, "values": {"mean_charges_e": {"Zn": 1.16, "V": 1.99, "N": -1.44}, "charges_of_unlike_sites_e": {"N1": -1.48, "N2": -1.42}, "mean_basin_volumes_Å3": {"Zn": 10.4, "V": 7.8, "N": 13.4}}, "ground_state": {"method": "r²SCAN", "program": "our DFT code", "energy_above_hull_meV_per_atom": 0, "magnetic_order": "none"}, "run_times": {"this_property": ["Our DFT code, r²SCAN single point with Bader charges (12 atoms, 288 k-points): 31 s on 4 vCPUs (AMD EPYC)."]}}